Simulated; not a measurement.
{"formula": "Mg2Pd2Au7", "space_group": "Immm", "property": "Bader charges", "method": {"name": "r²SCAN, with Bader's analysis of the density", "program": "our DFT code", "known_error": "In our tests on over 100 crystals, our DFT code's and VASP's mean charges of an element differed by 0.01 e in the median, and by about 0.3 e at most, in perchlorates, where our DFT code's match a calculation with all the electrons."}, "notes": ["Sites are numbered by element in the order of the structure's list, and are given only where an element's atoms differ by 0.05 e or more.", "A Bader charge is not an oxidation state: in a salt it's usually smaller, and in an alloy it also counts how the atoms share the space.", "Our own script averages the atoms' charges, and gives any maximum of the density on a bond between two like atoms of a non-metal or metalloid to those atoms.", "Electrons between the atoms, as in an electride, count as an atom's unless the density has a maximum there.", "The values leave out spin–orbit coupling."], "values": {"mean_charges_e": {"Mg": 1.65, "Pd": -0.19, "Au": -0.42}, "charges_of_unlike_sites_e": {"Au1": -0.59, "Au2": -0.29, "Au3": -0.44}, "mean_basin_volumes_Å3": {"Mg": 5.5, "Pd": 17.6, "Au": 21.2}}, "structure": {"cell": {"a": 4.012, "b": 8.306, "c": 11.677}, "sites": [["Mg", "4i", 0, 0, 0.1722], ["Pd", "4g", 0, 0.2366, 0], ["Au", "2b", 0, 0.5, 0.5], ["Au", "4j", 0.5, 0, 0.3532], ["Au", "8l", 0, 0.2475, 0.3358]], "relaxed_in": "r²SCAN", "starting_structure": "a calculated one from the Alexandria database"}, "ground_state": {"method": "r²SCAN", "program": "our DFT code", "energy_above_hull_meV_per_atom": 76, "magnetic_order": "none"}, "run_times": {"this_property": ["Our DFT code, r²SCAN single point with Bader charges (11 atoms, 432 k-points): 53 s on 4 vCPUs (Intel Xeon)."]}}